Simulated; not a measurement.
{"formula": "KCdAsO4", "space_group": "R-3", "property": "orbital make-up of the electronic states", "method": {"name": "r²SCAN, with Löwdin's projections of the states", "program": "our DFT code", "known_error": "In our tests on 61 crystals, our DFT code and VASP agreed within 0.05 eV on a centre and 1 point on a share nine times in ten, but another choice of orbitals often changes a share by 10 to 60% of itself, and typically moves a centre by 0.1 eV, or by 0.3 for an early metal's d and 0.7 for a metal's p."}, "notes": ["Our DFT code projects the states on free atoms' orbitals, made orthogonal by Löwdin's method, and our own script averages over energy, so counts and shares are approximate.", "A shell's centre is the mean energy of the middle 80% of its filled states, over all its element's atoms, and its marks are the means around their 10% and 90% points. Its count includes its share of the bonds, so a formally empty shell has one too.", "What a shell has below the lowest energy that is counted, as in the 2s bands of N, O and F, is left out, so its count can be short.", "In our tests against measurement (in arXiv:1505.05245 and arXiv:2007.11150), r²SCAN put the d states of Zn and Cd 1.6 to 3.2 eV too high.", "Energies are from the valence-band top, and states are counted down to −12 eV, or −17 for K 3p, Cd 4d and As 4s. A shell may have gaps between its marks, so its centre is a mean and needn't be a level. Weight in a distant band can pull a mark far out, and the centre too.", "The shares of the highest filled and the lowest empty state are means over any states that are degenerate with them. Those within 0.3 eV can differ, since a flatter band nearby can outweigh that state.", "The remaining notes are on the crystal's structure and ground state.", "The gap in r²SCAN is typically 20 to 30% too narrow, by our tests."], "caution": "Some of these results are doubtful; see the notes after them.", "structure": {"cell": {"a": 5.332, "c": 29.068}, "sites": [["K", "6c", 0, 0, 0.2118], ["Cd", "6c", 0, 0, 0.3395], ["As", "6c", 0, 0, 0.065], ["O", "6c", 0, 0, 0.1223], ["O", "18f", 0.0201, 0.375, 0.6208]], "relaxed_in": "r²SCAN", "starting_structure": "a calculated one from the Open Quantum Materials Database"}, "values": {"filled_shells": {"K 3p": {"electrons_per_atom": 6.0, "centre_eV": -11.23, "lower_mark_eV": -11.3, "upper_mark_eV": -11.2}, "Cd 4d": {"electrons_per_atom": 9.9, "centre_eV": -6.08, "lower_mark_eV": -6.8, "upper_mark_eV": -4.1}, "As 4s": {"electrons_per_atom": 0.5, "centre_eV": -7.98, "lower_mark_eV": -8.5, "upper_mark_eV": -5.4}, "As 4p": {"electrons_per_atom": 1.2, "centre_eV": -4.01, "lower_mark_eV": -6.1, "upper_mark_eV": -2.0}, "O 2p": {"electrons_per_atom": 5.1, "centre_eV": -1.9, "lower_mark_eV": -5.7, "upper_mark_eV": -0.2}}, "shares_within_0.3_eV_of_the_valence_band_top_percent": {"O 2p": 94, "Cd 4d": 4, "the rest": 2}, "shares_within_0.3_eV_of_the_conduction_band_bottom_percent": {"O 2p": 16, "As 4s": 9, "the rest": 74}, "shares_of_the_highest_filled_state_percent": {"O 2p": 91, "Cd 4d": 8, "the rest": 1}, "shares_of_the_lowest_empty_state_percent": {"O 2p": 13, "As 4s": 9, "the rest": 78}}, "ground_state": {"method": "r²SCAN", "program": "our DFT code", "energy_above_hull_meV_per_atom": 0, "magnetic_order": "none"}, "notes_on_the_results": {"notes": ["The highest energy at which K 3p holds most of the states is −11.15 eV, and the next band begins 2.55 eV above that.", "The rest of the states lies in shells that aren't named, such as most elements' outer s, or in no orbital, as between the atoms. At the conduction-band bottom it is so large that the named shells are a poor description. Most metals' empty p shells aren't projected on, so their neighbours' counts and shares take in part of that weight."]}, "run_times": {"this_property": ["Our DFT code, r²SCAN single point with density of states (14 atoms, 6×6×6 k-mesh, 12×12×12 k-mesh for the density of states): 41 s on 16 vCPUs (Intel Xeon)."]}}